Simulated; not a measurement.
{"formula": "Cs2KNaS2", "space_group": "Ibam", "property": "effective masses", "method": {"name": "r²SCAN+rVV10 without spin–orbit coupling or phonons, as the bare bands' conductivity masses, averaged over each edge's carriers at 300 K", "program": "The DFT code and BoltzTraP2 26.3.1", "known_error": "We have no test on bands as narrow as its holes', whose masses depend strongly on the functional, and whose real carriers often hop as small polarons, while in our tests the electrons' masses of 12 semiconductors were 8% off HSE06's."}, "notes": ["A carrier's mass is the harmonic mean over directions.", "The distance to the next band is the least at one k-point, among the states within 0.1 eV of the edge.", "Coordinates of k are in the reciprocal axes of the conventional cell.", "The remaining notes are on the crystal's structure and ground state.", "The gap in r²SCAN+rVV10 is typically 20 to 30% too narrow, by our tests."], "caution": "Some of these results are doubtful; see the notes after them.", "structure": {"cell": {"a": 7.077, "b": 15.811, "c": 6.926}, "sites": [["Cs", "8j", 0.2444, 0.3221, 0], ["K", "4a", 0, 0, 0.25], ["Na", "4b", 0.5, 0, 0.25], ["S", "8j", 0.224, 0.6036, 0]], "relaxed_in": "r²SCAN+rVV10", "starting_structure": "a calculated one from the Alexandria database"}, "values": {"electron_mass_mₑ": 0.43, "electron_masses_by_direction_mₑ": {"along a": 0.38, "along c": 0.4, "along b": 0.56}, "electron_density_of_states_mass_mₑ": 0.49, "effective_density_of_conduction_states_at_300_K_per_cm3": 8.7e+18, "conduction_bottom_at": "Γ", "distance_to_the_next_conduction_band_eV": 0.0, "hole_mass_mₑ": 3.5, "hole_masses_by_direction_mₑ": {"along c": 1.7, "along a": 5.1, "along b": 19}, "hole_density_of_states_mass_mₑ": 8.6, "effective_density_of_valence_states_at_300_K_per_cm3": 6.3e+20, "valence_top_at": "near k = (0.25, 1, 0)", "distance_to_the_next_valence_band_eV": 0.0}, "ground_state": {"method": "r²SCAN+rVV10", "program": "dft", "energy_above_hull_meV_per_atom": 21, "magnetic_order": "none"}, "notes_on_the_results": {"notes": ["The valence band comes within 0.02 eV of its top at Γ too.", "HSE06 puts the valence top near k = (0.32, 1, 0), so the holes' masses may differ from these."]}, "run_times": {"this_property": ["r²SCAN+rVV10 single point with band energies, 6 runs (12 atoms, 32 k-points): from 12 s (bands at 103 k-points) to 21 s (bands at 320 k-points) on 16 vCPUs (Intel Xeon), summing to 1.7 min.", "r²SCAN+rVV10 single point with band energies (12 atoms, 32 k-points, bands at 1 k-point): 9 s on 4 vCPUs (Intel Xeon).", "BoltzTraP2, band interpolation and Boltzmann transport (12 atoms, 11 bands, 566 irreducible k-points): 13 s on 4 vCPUs (AMD EPYC).", "Together these used 28 vCPU-minutes."]}}